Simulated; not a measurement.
{"title": "A matched pair for the selective deposition of Mo: MoCl₅, with EtSH as the inhibitor, on TiN(100) and on Al₂O₃", "precursor": "MoCl₅ [molybdenum pentachloride]", "inhibitor": "EtSH [ethanethiol]", "co-reactant": "H₂ [hydrogen]", "series": ["Selective deposition: MoCl₅ [molybdenum pentachloride], after each inhibitor, on two surfaces. The first is bare TiN(100), and the second is amorphous Al₂O₃ with 7.2 OH per nm²"], "method": "Plane-wave PAW DFT, on periodic slabs. Learned potentials quenched any glass and proposed the poses and paths, and r²SCAN+rVV10 refined the lowest, so it gives the structures, bond lengths and charges. The other functionals' energies are single points on those structures, with hybrids only where the slab has a gap. A lower pose or path may exist, and only a few sorts of first reaction were searched. On a layer those were up to three sorts at what is left of the surface, and one attack on the inhibitor.", "known_errors": "Such calculations failed our test of whether they predict a measured selectivity. A kinetic rule, which we fixed beforehand, turned their energies into a call of growth on one surface, on the other, or with no selectivity. It was right for 22 of 50 published cases (44%), where always saying “no selectivity” is right for 25. Of the 25 selective cases it got 6 and had 3 backwards, and it called 9 of the other 25 selective. Where all the functionals agreed it was right for 19 of 38. On 24 further cases it got 11, as does that same guess. This tests the slabs, the energies and that rule together, and says nothing of any one energy's accuracy. The simpler comparisons of rates that are given here weren't tested themselves, and neither they nor the methods' agreement should be read as a forecast of whether or where a film grows. Each surface is one small, ideal patch, which is taken to stay as it is. A rate is that of the most reactive site that was found, however scarce, so a face with few such sites can seem as reactive as one with many. Steps, grain boundaries, dirt, later reactions, the precursor's decomposition in the gas and the growth of nuclei are left out, so a ratio of first steps' rates isn't a film's selectivity. This method's transition states missed our check against measurements: r²SCAN+rVV10 put 18 of 19, mostly of small molecules on silicon and metals, lower against the gas than experiments do, and was off by 0.38 eV on average (76% of their mean size, or 3.7 decades in a rate at 250 °C), and rev-vdW-DF2 by 0.30 eV (59%). A second check judged r²SCAN+rVV10's mean errors by pass marks that we fixed beforehand. Its measurements are mostly of small molecules, and its desorptions mostly of weakly bound ones, near 200 K. The 55 free-energy barriers to desorption from metals were 22% off, mostly too high, which passes, but is no better than guessing one value for all (rev-vdW-DF2 was 30% off, mostly too low, and misses). Without Au and Ag r²SCAN+rVV10's error is 32%, which would miss. The 31 on bare oxides and graphite were 18% off, which passes (rev-vdW-DF2 was 29% off, and misses). The 20 prefactors of desorption were 1.5 decades off, mostly too high, which only just passes, but is no better than guessing one value for all. The 16 free-energy barriers to a first reaction on metals were 26% off, mostly too low, which misses (rev-vdW-DF2 was 26% off, mostly too low, and misses). The 14 free-energy barriers to a layer's decomposition on metals were 51% off, mostly too high, which misses, and is no better than guessing one value for all (rev-vdW-DF2 was 50% off, and misses). The worst was four times too high, in a perfect layer that left its fragments no free site, and 3 more layers gave no value. The 10 chances that a precursor reacts at a collision were 4.2 decades off, too high in 8, which misses, and is no better than guessing one value for all (rev-vdW-DF2 was 4.0 decades off, too high in 8, and misses). About half of those references are our estimates from the dose that saturates a face, whereas the calculation is for its best site. The 12 chances that H₂ or CH₄ reacts at a collision with a metal were 1.6 decades off, too high in 12, which passes (rev-vdW-DF2 was 1.0 decades off, too high in 10, and passes). The 43 full layers' densities were 27% off, which misses. On metals the outcome was right for 42 of 43 molecules that react on heating, and 18 of 27 that leave whole, which misses. Another 5 of its slowest cases hadn't ended. No rate was checked for a precursor of Mo, Ru or Hf, on a native oxide, or for any precursor on a layer. The Al₂O₃ slab isn't in its lowest form. The values here count from the slab as it was prepared, unless they say otherwise.", "definitions": "Energies are electronic ones, in eV, with no zero-point term. A binding energy, a top and a reaction energy count from the surface and the molecule apart, and are negative where they lie lower. A reaction's top is its highest saddle, or what stands in for one, and its products may lie higher still. Its barrier is that top above the whole molecule's bound state, as it's given. No barrier was searched between that state and the gas or a path's start, so the desorption barrier is taken as the binding's size. A reaction's values are those of the site where its path was followed, and its product may lie lower at another. A table of the fastest reaction's rates takes each method's own fastest at each temperature. But on a layer each reaction's way in from the gas was followed too, and gives the top where it's the harder step. A layer's loss counts from the intact layer, with any co-reactant apart. It's that of one of the better-held molecules, so a weaker one may go sooner, and the last ones later. A method that has no value for it is given r²SCAN+rVV10's in the fates. Those and the uptakes are a freshly dosed layer's, before any co-reactant. A star marks what is bound to the surface, and ·H a molecule or ligand that has taken up a hydrogen.", "rates": {"about": "Rates are by transition-state theory, from each named method's energies on r²SCAN+rVV10's structures, with a value for each temperature. The spread is the range of the methods' logarithms. rev-vdW-DF2 and optB88-vdW are close kin, so their agreement shows little. Gases are ideal, with their translation, rigid rotation, symmetry number and spin. Calculated vibrations are r²SCAN+rVV10's harmonic ones, of the whole molecule and of the surface's light atoms that it engages. A small imaginary one counts as real, and any under 50 cm⁻¹ is raised to that. Vibrations from the clean face are r²SCAN+rVV10's harmonic ones for the same sort of state without the inhibitor, so they leave out any entropy that crowding takes. Estimated vibrations come from a rule of ours, which turns a gas's rigid motions into soft vibrations and is fitted to calculated ones, so their prefactors are only typical ones. On 919 calculated states, most of them outside that fit, it misses the free energy's thermal part by 12% on average (about 13-fold in a rate at 280 °C), and by far more with bulky ligands, so it's shifted to match a like calculated state where there is one. Every site is taken to cover 0.2 nm², to match the calculated one, to ignore its neighbours and to trap each molecule that strikes it while it's empty. Desorption follows from that by detailed balance. “At once” marks a constant over kT/h, about 10¹³ s⁻¹, where this theory fails and no spread is given. A reaction's rate is how fast an unreacted site is converted for good, if that were its only reaction. A product can fall back until its by-product leaves, or until a further step uses it up, which is assumed to take a second. Only the time that a site spends unreacted is counted, so a rate can exceed that step's. A layer's group that leaves as a molecule counts as lost only once it's in the gas. An H atom that splits off an arriving molecule on a metal is assumed not to return. The rate includes the wait for a molecule, so it can't exceed the collisions, and methods that all reach that limit may still differ on the barrier. Tunnelling, other conformers and a weakly bound molecule's free gliding are left out, so the spread isn't the whole error. These are single steps on an ideal face, and not rates of growth.", "celsius": [250, 400, 550], "pressures_Pa": {"precursor": 10, "inhibitor": 100, "co-reactant": 100}}, "surfaces": {"TiN(100)": {"is": "bare TiN(100)", "work_function_eV": {"r²SCAN+rVV10": 2.79}}, "Al₂O₃": {"is": "amorphous Al₂O₃ with 7.2 OH per nm²", "note": "This is one patch of 1.1 nm² of one glass, whose sites differ from each other and from other patches'.", "its_form_here": "These are the values of another form of the surface, 0.15 eV below the prepared one in r²SCAN+rVV10, to which it relaxed once a molecule was taken off.", "slab's_band_edges_from_the_vacuum_eV": {"r²SCAN+rVV10": {"highest_filled": -6.02, "lowest_empty": -1.62}, "HSE06-D3(BJ)": {"highest_filled": -6.81, "lowest_empty": -1.44}}}}, "precursor_on_the_clean_surfaces": {"TiN(100)": {"cell": "1.16 nm², 104 atoms before the gas, 3×3 k-points and 510 eV", "whole_molecule": {"held_by": "4 bonds between its Cl and the face's Ti and 1 bond between its Mo and the face's N", "shortest_distances_Å": {"its Cl to the face's Ti": 2.42, "its Mo to the face's N": 2.23}, "its_most_stretched_bond": "Mo–Cl, by 10%", "bader_charge_of_the_bound_molecule_e": -1.43, "binding_energy_eV": {"r²SCAN+rVV10": -6.57, "rev-vdW-DF2": -5.69, "optB88-vdW": -5.89, "spread": "0.88 eV (13%)"}, "vibrations": "calculated", "desorption": {"log10_prefactor_per_second_at_400_C": 18.9, "log10_rate_constant_per_second": {"r²SCAN+rVV10": [-43.1, -29.3, -20.5], "rev-vdW-DF2": [-34.6, -22.7, -15.1], "optB88-vdW": [-36.6, -24.2, -16.4], "spread": [8.5, 6.6]}}}, "fastest_reaction_by_r²SCAN+rVV10_at_400_C": {"equation": "MoCl₅ → MoCl₄* + Cl*", "doubts": ["Some of these results are doubtful; see the notes after them."], "sort": "scission of its Mo–Cl bond", "lengths_at_its_top_Å": {"Mo–Cl, parting": 3.46}, "bader_charge_of_the_gas's_atoms_at_its_end_e": -1.78, "reaction_energy_eV": {"r²SCAN+rVV10": -6.79, "rev-vdW-DF2": -5.97, "optB88-vdW": -6.19, "spread": "0.82 eV (12%)"}, "vibrations": "calculated", "log10_prefactor_per_second_at_400_C": 12.8, "notes_on_the_results": {"doubts": ["By r²SCAN+rVV10 at 400 °C its product mostly falls back, so its rate rests on the assumed further step, and would be higher if that is quicker."]}}}}, "inhibitor_on_the_clean_surfaces": {"TiN(100)": {"cell": "1.16 nm², 104 atoms before the gas, 3×3 k-points and 510 eV", "whole_molecule": {"held_by": "1 bond between its S and the face's Ti", "shortest_distances_Å": {"its S to the face's Ti": 2.68}, "bader_charge_of_the_bound_molecule_e": -0.02, "binding_energy_eV": {"r²SCAN+rVV10": -0.85, "rev-vdW-DF2": -0.76, "optB88-vdW": -0.85, "spread": "0.09 eV (11%)"}, "vibrations": "calculated", "desorption": {"log10_prefactor_per_second_at_400_C": 16.2, "log10_rate_constant_per_second": {"r²SCAN+rVV10": [9.3, 10.8, 11.8], "rev-vdW-DF2": [10.2, 12.4], "optB88-vdW": [9.3, 10.9, 11.8]}}}, "fastest_reaction_by_r²SCAN+rVV10_at_400_C": {"equation": "EtSH → SEt* + H*, by S–H scission, with the H going to the face's N", "doubts": ["Some of these results are doubtful; see the notes after them."], "sort": "scission of its S–H bond at the face's N", "lengths_at_its_top_Å": {"S–H, parting": 1.55, "H–N, forming": 1.44}, "bader_charge_of_the_gas's_atoms_at_its_end_e": -0.25, "reaction_energy_eV": {"r²SCAN+rVV10": -0.89, "rev-vdW-DF2": -0.7, "optB88-vdW": -0.78, "spread": "0.19 eV (21%)"}, "vibrations": "calculated and estimated", "log10_prefactor_per_second_at_400_C": 13.1, "notes_on_the_results": {"doubts": ["By r²SCAN+rVV10 at 400 °C its H could return within a second, so its rate holds only if that H is carried off."]}}, "other_reactions": [{"equation": "EtSH → SEt* + H*, by S–H scission, on the face's metal atoms", "r²SCAN+rVV10": {"reaction_energy_eV": -1.27}}, {"equation": "EtSH → SH* + C₂H₅*", "r²SCAN+rVV10": {"reaction_energy_eV": -1.5}, "notes_on_the_results": {"doubts": ["At 400 °C its product mostly falls back.", "A path with a saddle 0.23 eV lower was passed over, for its poorer product or its other stages."]}}]}, "Al₂O₃": {"cell": "1.11 nm², 111 atoms before the gas, 1×1 k-points and 540 eV", "whole_molecule": {"held_by": "1 bond between its S and the face's Al", "shortest_distances_Å": {"its S to the face's Al": 2.55}, "bader_charge_of_the_bound_molecule_e": 0.02, "binding_energy_eV": {"r²SCAN+rVV10": -0.85, "rev-vdW-DF2": -0.76, "optB88-vdW": -0.9, "HSE06-D3(BJ)": -0.89, "ωB97M-V": -0.86, "spread": "0.14 eV (16%)"}, "vibrations": "calculated", "desorption": {"log10_prefactor_per_second_at_400_C": 16.8, "log10_rate_constant_per_second": {"r²SCAN+rVV10": [10.0, 11.6, 12.5], "rev-vdW-DF2": [10.9, 12.2, 13.0], "optB88-vdW": [9.5, 11.2, 12.2], "HSE06-D3(BJ)": [9.7, 11.3, 12.3], "ωB97M-V": [9.9, 12.4]}}}, "fastest_reaction_by_r²SCAN+rVV10_at_400_C": {"equation": "OH* + EtSH → SEt* + H₂O (one of its paths)", "sort": "condensation of its S–H with the face's O–H group", "lengths_at_its_top_Å": {"S–H, parting": 1.68, "H–O, forming": 1.18, "Al–S, forming": 2.76}, "desorption_barrier_of_the_by_product_eV": {"r²SCAN+rVV10": 0.72, "rev-vdW-DF2": 0.64, "optB88-vdW": 0.67, "HSE06-D3(BJ)": 0.69, "ωB97M-V": 0.67, "spread": "0.08 eV (11%)"}, "vibrations": "calculated", "log10_prefactor_per_second_at_400_C": 12.1}, "other_reactions": [{"equation": "EtSH → SEt* + H*, by S–H scission", "r²SCAN+rVV10": {"reaction_energy_eV": -0.27}, "notes_on_the_results": {"doubts": ["At 400 °C its product mostly falls back."]}}, {"equation": "OH* + EtSH → SEt* + H₂O (one of its paths)", "doubts": ["Some of these results are doubtful; see the notes after them."], "notes_on_the_results": {"doubts": ["Its top has no imaginary vibration among the atoms that were moved, so it's very flat, or needs more of the face to move."]}}]}}, "inhibitor_layers": {"TiN(100)": {"doubts": ["Some of these results are doubtful; see the notes after them."], "bonds_to_the_face": {"S–Ti": {"mean_Å": 2.5}}, "share_of_the_face_hidden_from_above": 0.93, "widest_opening_from_above_Å": 1.2, "widest_opening_with_one_missing_Å": 2.4, "energy_of_adding_the_first_eV": {"r²SCAN+rVV10": -1.4, "rev-vdW-DF2": -1.21, "optB88-vdW": -1.32, "spread": "0.19 eV (14%)"}, "loss_by_heat": {"equation": "2 C₂H₅S* → C₄H₁₀S* + S*", "doubts": ["Some of these results are doubtful; see the notes after them."], "reaction_energy_eV": {"r²SCAN+rVV10": 0.15, "rev-vdW-DF2": 0.21, "optB88-vdW": 0.15, "spread": "0.06 eV (40%)"}, "vibrations": "calculated and estimated", "notes_on_the_results": {"doubts": ["By r²SCAN+rVV10 at 400 °C its product mostly falls back, so its rate of crossing is an upper limit on its decomposing by this path.", "Bonds other than its own changed too, and the energies include that.", "In 2 C₂H₅S* → C₄H₁₀S* + S* nothing was followed to the gas. Its products lie where the path ended, which may be far above their lowest places. So the molecule may decompose nearly as fast as it crosses that top.", "The layer is crowded, in that its weakest molecule gains 0.3 eV less than a lone one in r²SCAN+rVV10. Any one molecule's loss can relieve that, so a fast loss may only thin the layer."]}}, "loss_by_H₂": {"equation": "C₂H₅S* + H₂ → EtSH + H*", "doubts": ["An estimate of a top's vibrations is raised by 0.07 eV at 500 K, which is the median excess of the calculated ones in like losses.", "Some of these results are doubtful; see the notes after them."], "reaction_energy_with_the_by_product_in_the_gas_eV": {"r²SCAN+rVV10": 1.62, "rev-vdW-DF2": 1.61, "optB88-vdW": 1.71, "spread": "0.10 eV (6%)"}, "vibrations": "calculated and estimated", "log10_rate_per_molecule_per_second": {"r²SCAN+rVV10": [-7.1, -3.7, -1.7], "rev-vdW-DF2": [-7.0, -3.7, -1.8], "optB88-vdW": [-7.9, -4.4, -2.3], "spread": [0.9, 0.7, 0.6]}, "notes_on_the_results": {"doubts": ["A constrained structure stands in for its transition state, so its rate is rough.", "The layer is crowded, in that its weakest molecule gains 0.3 eV less than a lone one in r²SCAN+rVV10. Any one molecule's loss can relieve that, so a fast loss may only thin the layer."]}}, "notes_on_the_results": {"doubts": ["The program warned of the cell with 10 molecules (density in vacuum)."]}}, "Al₂O₃": {"form": "a layer of C₂H₅S from EtSH, held by S–Al bonds, in place of some of the face's OH (EtSH + OH* → C₂H₅S* + H₂O)", "molecules_in_the_cell": 5, "molecules_per_nm2": 4.5, "height_Å": 2.8, "bonds_to_the_face": {"S–Al": {"for_each_molecule": 1.4, "mean_Å": 2.33}}, "share_of_the_face_hidden_from_above": 0.88, "widest_opening_from_above_Å": 1.6, "face's_protons_left_in_the_cell": {"O–H": 3}, "energy_of_adding_the_first_eV": {"r²SCAN+rVV10": 0.21, "rev-vdW-DF2": 0.22, "optB88-vdW": 0.16, "HSE06-D3(BJ)": 0.04, "ωB97M-V": 0.17, "spread": "0.18 eV (86%)"}, "loss_by_heat": {"equation": "C₂H₅S* + H* → EtSH", "doubts": ["Some of these results are doubtful; see the notes after them."], "note": "In r²SCAN+rVV10 its top is crossed far faster than this, and the rate is set by the escape of what leaves.", "reaction_energy_with_the_by_product_adsorbed_eV": {"r²SCAN+rVV10": 0.75, "rev-vdW-DF2": 0.82, "optB88-vdW": 0.8, "HSE06-D3(BJ)": 0.77, "ωB97M-V": 0.75, "spread": "0.07 eV (9%)"}, "reaction_energy_with_the_by_product_in_the_gas_eV": {"r²SCAN+rVV10": 1.86, "rev-vdW-DF2": 1.89, "optB88-vdW": 2.06, "HSE06-D3(BJ)": 1.92, "ωB97M-V": 1.92, "spread": "0.20 eV (11%)"}, "vibrations": "calculated and estimated", "notes_on_the_results": {"doubts": ["Its top has no imaginary vibration among the atoms that were moved, so it's very flat, or needs more of the face to move."]}}, "loss_by_H₂": {"equation": "C₂H₅S* + H₂ → EtSH + H*", "doubts": ["Its top is the highest structure on the lowest way through all that DFT's search calculated, and may be no true saddle.", "Some of these results are doubtful; see the notes after them."], "reaction_energy_with_the_by_product_in_the_gas_eV": {"r²SCAN+rVV10": 1.36, "rev-vdW-DF2": 1.29, "optB88-vdW": 1.45, "HSE06-D3(BJ)": 1.39, "ωB97M-V": 1.33, "spread": "0.16 eV (12%)"}, "vibrations": "calculated", "log10_rate_per_molecule_per_second": {"r²SCAN+rVV10": [-10.5, -7.4], "rev-vdW-DF2": [-10.8, -7.7, -5.7], "optB88-vdW": [-11.3, -8.1, -6.0], "HSE06-D3(BJ)": [-10.8, -7.7, -5.7], "ωB97M-V": [-12.7, -9.2, -6.9]}, "notes_on_the_results": {"doubts": ["An approximate top stands in for its transition state, so its rate is rough.", "Some states of C₂H₅S* + H₂ → EtSH + H* were found at another of the layer's molecules than its first path, so the atoms that are listed for those may be a bystander's."]}}, "notes_on_the_results": {"doubts": ["At 200 °C, with the inhibitor at 100 Pa and what it gives off at 0.1 Pa, this layer's free energy is about 0.6 eV a cell above that of the clean face, by r²SCAN+rVV10 and a lone molecule's thermal terms. So it would fill only with more of the inhibitor, or less of that gas."]}}}, "precursor_on_a_full_layer": {"Al₂O₃": {"note": "These take the layer as given, though r²SCAN+rVV10 doesn't show it to stay at 250 or 400 or 550 °C.", "cell": "1.11 nm², with 141 atoms in the slab and its layer, 1×1 k-points and a cutoff of 540 eV", "doubts": ["Some of these results are doubtful; see the notes after them."], "whole_molecule": {"held_by": "bonding of its Mo to an inhibitor's S and hydrogen bonding of its Cl to the face's H", "shortest_distances_Å": {"its Cl to the face's H": 2.24, "its Mo to an inhibitor's S": 2.63}, "height_of_its_Mo_above_the_undisturbed_layer's_highest_heavy_atom_Å": 0.5, "bader_charge_of_the_bound_molecule_e": -0.34, "binding_energy_eV": {"r²SCAN+rVV10": -1.19, "rev-vdW-DF2": -1.04, "optB88-vdW": -1.27, "HSE06-D3(BJ)": -1.31, "spread": "0.27 eV (23%)"}, "vibrations": "estimated", "desorption": {"log10_prefactor_per_second_at_400_C": 17.4, "log10_rate_constant_per_second": {"r²SCAN+rVV10": [7.3, 9.6, 11.0], "rev-vdW-DF2": [8.7, 10.7, 11.9], "optB88-vdW": [6.5, 8.9, 10.5], "HSE06-D3(BJ)": [6.1, 8.7, 10.2], "spread": [2.6, 2.0, 1.7]}}}, "other_reactions": [{"equation": "O–H* + MoCl₅ → O–MoCl₄* + HCl", "doubts": ["Some of these results are doubtful; see the notes after them."], "r²SCAN+rVV10": {"reaction_energy_with_the_by_product_in_the_gas_eV": -0.43}, "notes_on_the_results": {"doubts": ["Its saddle wasn't followed down to the reactants and the products.", "Other bonds changed too, or an inhibitor was pushed up, and the energies include that."]}}], "notes_on_the_results": {"doubts": ["D3's coefficients for Mo switch near these structures, by a step of about 0.11 eV for each such atom, so HSE06-D3(BJ)'s values are less sure."]}}}, "precursor_on_a_layer_with_one_molecule_missing": {"TiN(100)": {"note": "These take the layer as given, though r²SCAN+rVV10 doesn't show it to stay at 400 or 550 °C.", "cell": "1.78 nm², with 224 atoms in the slab and its layer, 2×2 k-points and a cutoff of 510 eV", "not_searched": ["No further reaction was searched, since in the learned potential the precursor reacts freely with the face itself."], "whole_molecule": {"held_by": "bonding of its Cl to the face's Ti and bonding of its Mo to an inhibitor's S", "shortest_distances_Å": {"its Mo to an inhibitor's S": 2.57, "its Cl to the face's Ti": 2.41}, "height_of_its_Mo_above_the_undisturbed_layer's_highest_heavy_atom_Å": -0.6, "bader_charge_of_the_bound_molecule_e": -1.2, "binding_energy_eV": {"r²SCAN+rVV10": -3.71, "rev-vdW-DF2": -3.04, "optB88-vdW": -3.32, "spread": "0.67 eV (18%)"}, "vibrations": "estimated", "desorption": {"log10_prefactor_per_second_at_400_C": 19.3, "log10_rate_constant_per_second": {"r²SCAN+rVV10": [-15.7, -7.9, -2.9], "rev-vdW-DF2": [-9.2, -2.8, 1.2], "optB88-vdW": [-11.9, -0.5]}}}}, "Al₂O₃": {"note": "These take the layer as given, though r²SCAN+rVV10 doesn't show it to stay at 250 or 400 or 550 °C.", "cell": "1.11 nm², with 135 atoms in the slab and its layer, 1×1 k-points and a cutoff of 540 eV", "not_searched": ["The products of scission of its Mo–Cl bond didn't keep their bonds as DFT relaxed them."], "whole_molecule": {"held_by": "bonding of its Mo to the face's O and hydrogen bonding of its Cl to the face's H", "shortest_distances_Å": {"its Cl to the face's H": 2.07, "its Mo to the face's O": 2.18}, "height_of_its_Mo_above_the_undisturbed_layer's_highest_heavy_atom_Å": 0.1, "bader_charge_of_the_bound_molecule_e": -0.36, "binding_energy_eV": {"r²SCAN+rVV10": -1.49, "rev-vdW-DF2": -1.29, "optB88-vdW": -1.55, "HSE06-D3(BJ)": -1.57, "spread": "0.28 eV (19%)"}, "vibrations": "estimated", "desorption": {"log10_prefactor_per_second_at_400_C": 18.7, "log10_rate_constant_per_second": {"r²SCAN+rVV10": [4.4, 7.6, 9.6], "rev-vdW-DF2": [6.3, 9.1, 10.8], "optB88-vdW": [7.2, 9.3], "HSE06-D3(BJ)": [3.6, 7.0, 9.1]}}}, "fastest_reaction_by_r²SCAN+rVV10_at_400_C": {"equation": "O–H* + MoCl₅ → O–MoCl₄* + HCl", "sort": "exchange of its Cl with the face's O–H", "lengths_at_its_top_Å": {"O–H, parting": 1.34, "H–Cl, forming": 1.46, "Mo–O, forming": 1.91}, "reaction_energy_with_the_by_product_in_the_gas_eV": {"r²SCAN+rVV10": -1.14, "rev-vdW-DF2": -1.01, "optB88-vdW": -1.19, "HSE06-D3(BJ)": -1.44, "spread": "0.43 eV (38%)"}, "desorption_barrier_of_the_by_product_eV": {"r²SCAN+rVV10": 0.28, "rev-vdW-DF2": 0.22, "optB88-vdW": 0.27, "HSE06-D3(BJ)": 0.17, "spread": "0.11 eV (39%)"}, "vibrations": "calculated and from the clean face and estimated", "log10_prefactor_per_second_at_400_C": 13.2}}}}